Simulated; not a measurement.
{"step": "Cu(hfac)* → Cu(CF3C(O)CC(CF3)O)* + H*", "abbreviations": {"hfac": "hexafluoroacetylacetonate, C5HO2F6"}, "face": "θ-CuAl₂(101)", "about": "Part of a network of reactions for the thermal atomic layer deposition of CuAl2 on itself. The slab was cut from the crystal at rev-vdW-DF2's lattice (a = 6.044, c = 4.870 Å), and is 6.3 Å thick, with its lowest 42% of atoms held and Al and Cu outermost. In rev-vdW-DF2 its surface energy is 20% above that of the lowest face that was tried, (001), at chemical potentials midway between those of the film's equilibria with its two neighbouring solids. In rev-vdW-DF2's tests of this slab with Cl, CO and an adatom, a finer k-mesh than the energies' moved an energy of adsorption by up to 0.03 eV (2.5%), a wider cell (where the site was the same) by 0.01 eV (1.1%), and more held layers by 0.11 eV (10.4%), where the percentages are of those energies' mean size. By rev-vdW-DF2's static energies this ending would take up more Al even at the film's Al-poor limit, so a lone fragment here binds to a face that would probably be partly covered. The film is taken to be this form of the crystal, though it may grow in another, or be amorphous.", "method": "Plane-wave PAW DFT in our DFT code. rev-vdW-DF2 made the structures and vibrations, from starts that learned potentials proposed, and r²SCAN+rVV10, optB88-vdW and RPBE are single points on those structures. optB88-vdW is close kin to rev-vdW-DF2, so their agreement shows little, and RPBE has no dispersion, so it binds large fragments too weakly. A star marks what is adsorbed. Each fragment is alone in its cell on a clean face, where a film that grows is crowded and rough. Energies are electronic, with no zero-point energy unless they say so. The slab is Al64Cu32, with its lowest 40 atoms held, in a cell of 1.88 nm² by 22.5 Å, with a dipole correction. Its k-mesh is 2×2 shifted for structures and 2×2 shifted for energies, which are extrapolated from a Gaussian smearing of 0.2 eV. Each energy had a search for lower electronic states. rev-vdW-DF2's also tested for a magnet, and the other methods have spin only where it found one. Wavenumbers are with the slab held still, so by the reduced mass the stretch of a bond to one of its atoms is too low, by up to about half where that atom is much the lighter. Reactants and products are each at their lowest found, and apart, from runs that aren't among those timed here. Atoms count as bonded within 1.22 times the sum of their covalent radii plus 0.1 Å, and hollows of different stacking aren't told apart.", "search": "The learned potential PET-MAD began 18 scans and 40 guesses with the bonds half made, and refined the lowest, which it also tried at 24 other places. Another learned potential climbed from 32 copies of the lowest tops. A second search began from a low pose of Cu(hfac)* that DFT had relaxed. DFT tried 4 of the lowest paths, and a lower one may exist. Moves between sites and conformers are taken to be faster than the step. One calculator jumped between all these structures, which is the likely cause of any warning on its trajectory's energy.", "known_errors": ["Against 15 barriers of small molecules on Ru, Rh, Ir and NiAl, derived from measurements (three are those of functionals that match molecular beams, one of them RPBE), the mean absolute error was 0.41 eV (46% of the mean size) in rev-vdW-DF2, 0.50 (55%) in r²SCAN+rVV10, 0.35 (39%) in optB88-vdW and 0.16 (18%) in RPBE. On average rev-vdW-DF2 put the 7 from the gas 0.56 eV (77%) too low, the 5 splittings on the surface 0.29 eV (31%) too low and the 3 recombinations 0.28 eV (22%) too high. In rev-vdW-DF2, 29 differences between them of over 0.2 eV (0.87 on average) were 58% off, and 86% had the right sign. So rev-vdW-DF2 missed our pass mark (0.2 eV and 25%, with differences under 50% off and 85% right in sign). RPBE met it. Trends between faces are barely tested. No measured case had a halogen, a precursor or a large ligand, or was on Mo or a silicide.", "In all 26 whole reactions that were checked against tabulated enthalpies (of metal halides, carbonyls and RuO₄), all four methods put the way from the gaseous precursor to the film too far uphill, by a mean 1.6 to 1.9 eV a molecule (47% to 57% of the mean size). Their spread doesn't show this error, and how it's shared among the steps is unknown.", "A random 162 steps were searched again on PET-MAD alone, about three times as hard and from another seed. In rev-vdW-DF2 its top was over 0.1 eV lower (about 14% of a typical barrier) in 24, and that much higher in 11. Only 10 of the lower ones were converged saddles that lead to the products, and those were at most 0.5 eV lower.", "As a test of the program alone, VASP made r²SCAN+rVV10 single points on the same structures for 1099 steps of smaller fragments without spin. Its barriers differed from our DFT code's by a mean 0.004 eV (0.6% of their mean size), and by at most 0.03."], "outcome": "The top is a saddle that was converged on DFT's forces, with a negative curvature along its mode. DFT relaxations from its two sides gave the structures before and after it. Those could stop at 0.05 eV/Å, so either may be a shelf and no true minimum.", "top_above_the_reactants_eV": {"rev-vdW-DF2": 1.86, "r²SCAN+rVV10": 1.91, "optB88-vdW": 1.98, "RPBE": 1.88, "range": "0.12 eV, 6% of their mean size (0.12 eV without RPBE)"}, "reaction_energy_eV": {"rev-vdW-DF2": 0.55, "r²SCAN+rVV10": 0.45, "optB88-vdW": 0.59, "RPBE": 0.46, "range": "0.14 eV, 27% of their mean size (0.14 eV without RPBE)", "signs": "agree"}, "rates": {"about": "By transition-state theory, at kT/h over the highest in free energy of the top and the two sides, with no tunnelling, diffusion or count of equivalent paths. Where two fragments meet, a constant is per site, and is to be multiplied by both coverages. The adsorbate's atoms vibrate harmonically on a rigid slab, with imaginary modes and those under 50 cm⁻¹ raised to that, which understates the entropy of what is loosely bound.", "°C": [200, 300, 400], "forward": {"rev-vdW-DF2_zero_point_change_to_the_top_eV": -0.21, "rev-vdW-DF2_prefactor_over_the_top_at_300_°C_per_s": "2.0e+13", "log10_rate_constant_per_s": {"rev-vdW-DF2": [-4.4, -1.3, 1.0], "r²SCAN+rVV10": [-4.9, -1.7, 0.7], "optB88-vdW": [-5.6, -2.3, 0.1], "RPBE": [-4.7, -1.4, 0.8], "range": [1.2, 1.0, 0.9], "range_without_RPBE": [1.2, 1.0, 0.9]}}, "backward": {"rev-vdW-DF2_zero_point_change_to_the_top_eV": -0.07, "rev-vdW-DF2_prefactor_over_the_top_at_300_°C_per_s": "1.1e+13", "log10_rate_constant_per_s": {"rev-vdW-DF2": [-0.3, 2.1, 3.7], "r²SCAN+rVV10": [-1.8, 0.8, 2.7], "optB88-vdW": [-1.0, 1.5, 3.2], "RPBE": [-1.4, 1.1, 2.9], "range": [1.5, 1.3, 1.0], "range_without_RPBE": [1.5, 1.3, 1.0]}}}, "in_rev-vdW-DF2": {"apart": {"Cu(hfac)*": "Cu to 5 Al and 1 Cu; O to 1 Al (×2); C to 1 Cu", "Cu(CF3C(O)CC(CF3)O)*": "Cu to 5 Al and 1 Cu; O to 1 Al (×2); C to 1 Al and 1 Cu", "H*": "H to 1 Al and 1 Cu"}, "along_the_path": {"before": {"eV_against_the_top_on_the_structures_mesh": -1.83, "parting_C4–H5_Å": 1.09, "bonded": "Cu to 5 Al and 1 Cu; O to 1 Al (×2); C to 1 Cu"}, "top": {"eV_against_the_top_on_the_structures_mesh": 0.0, "parting_C4–H5_Å": 1.53, "bonded": "Cu to 5 Al and 1 Cu; O to 1 Al (×2); C to 1 Al and 1 Cu (×2); H to 1 Al"}, "after": {"eV_against_the_top_on_the_structures_mesh": -1.04, "parting_C4–H5_Å": 4.06, "bonded": "Cu to 5 Al and 1 Cu; O to 1 Al (×2); C to 1 Al and 1 Cu; H to 1 Al and 1 Cu"}}, "at_the_top": {"bonds_to_the_slab_Å": {"Cu1–Al(s)": [2.45, 2.5, 2.62, 2.75, 2.79], "Cu1–Cu(s)": [2.49], "O2–Al(s)": [1.82], "C3–Cu(s)": [2.22], "C3–Al(s)": [2.53], "C4–Cu(s)": [2.11], "C4–Al(s)": [2.27], "H5–Al(s)": [1.9], "O7–Al(s)": [1.83]}, "own_bonds_Å": {"Cu1–O2": 2.14, "O2–C3": 1.39, "C3–C4": 1.42, "C4–C6": 1.42, "C6–O7": 1.31, "C6–C8": 1.52, "C8–F9": 1.36, "C8–F10": 1.36, "C8–F11": 1.35, "C3–C12": 1.52, "C12–F13": 1.35, "C12–F14": 1.35, "C12–F15": 1.36}, "bader_charge_e": -2.9, "bader_charges_e": {"Cu1": -0.59, "O2": -1.27, "C3": 0.43, "C4": -0.44, "C6": 0.7, "O7": -1.3, "C8": 1.75, "F9": -0.61, "F10": -0.63, "F11": -0.63, "C12": 1.75, "F13": -0.64, "F14": -0.61, "F15": -0.64}, "work_function_eV": {"clean": 4.58, "with_it": 4.99}, "d_band_centre_of_the_bonded_atoms_when_clean_eV": -3.3, "largest_move_of_a_slab_atom_Å": 0.25, "wavenumbers_cm-1": "1131i 27 33 52 55 61 73 87 110 118 132 152 165 187 202 227 268 326 385 396 423 452 489 496 505 524 567 608 625 647 688 729 824 946 1010 1044 1049 1065 1078 1098 1121 1177 1232 1300 1419", "structure_Å": "Cu1 0.00 0.00 0.44; O2 -1.83 -0.44 1.45; C3 -2.06 -1.79 1.67; C4 -1.08 -2.74 1.29; H5 0.07 -1.77 1.03; C6 -0.76 -3.98 1.91; O7 -1.01 -5.15 1.40; C8 -0.04 -4.01 3.24; F9 -0.81 -4.56 4.21; F10 1.09 -4.76 3.16; F11 0.31 -2.77 3.64; C12 -3.05 -2.02 2.79; F13 -3.39 -3.33 2.91; F14 -2.55 -1.62 3.98; F15 -4.20 -1.32 2.58; Al(s) 0.40 0.06 -1.98; Al(s) -0.55 2.36 -0.56; Al(s) 0.00 -2.55 -0.70; Cu(s) 2.09 -1.17 -0.22; Al(s) -2.69 -0.11 -0.12; Al(s) 2.05 1.37 0.03; Cu(s) -2.55 -2.83 -0.23; Al(s) -2.11 -5.30 -0.05"}}, "notes": ["Whatever has over nine atoms other than H is in a wider cell than the rest. Each energy is taken against its own cell's clean slab."], "run_times": ["a search for a fragment's poses with the learned potential PET-MAD (111 atoms): 1,250 s on 16 vCPUs (Intel Xeon).", "a search for a step's saddles with the learned potential PET-MAD, 2 runs (111 atoms): 852 to 1,906 s each on 16 vCPUs (AMD EPYC, Intel Xeon).", "rev-vdW-DF2 search for a saddle and its ends in our DFT code, with the learned potential PET-MAD choosing the steps, 3 runs (111 atoms): 1,127 to 1,296 s each on 16 vCPUs (AMD EPYC).", "rev-vdW-DF2 relaxation of a slab in our DFT code (96 atoms): 142 s on 16 vCPUs (Intel Xeon).", "rev-vdW-DF2 single point on a slab in our DFT code, with a search for lower electronic states, 3 runs (96 to 111 atoms): 22 to 281 s each on 16 vCPUs (AMD EPYC).", "r²SCAN+rVV10 single point on a slab in our DFT code, with a search for lower electronic states, 2 runs (96 to 111 atoms): 81 to 295 s each on 16 vCPUs (AMD EPYC, Intel Xeon).", "optB88-vdW single point on a slab in our DFT code, with a search for lower electronic states, 2 runs (96 to 111 atoms): 63 to 64 s each on 16 vCPUs (Intel Xeon).", "RPBE single point on a slab in our DFT code, with a search for lower electronic states, 2 runs (96 to 111 atoms): 20 to 86 s each on 16 vCPUs (AMD EPYC, Intel Xeon).", "searches for saddles and their ends with a learned potential, and not DFT (111 atoms): 29 s on one shared H100.", "rev-vdW-DF2 force constants of an adsorbate by finite differences in our DFT code, 3 runs (111 atoms): 605 to 2,082 s each on 16 vCPUs (AMD EPYC, Intel Xeon)."]}